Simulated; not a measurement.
{"formula": "Rb2ScSe3", "space_group": "Cmcm", "property": "relaxed structure and formation energy", "method": {"name": "r²SCAN+rVV10", "program": "dft"}, "notes": ["A learned potential took the relaxation's first steps, and DFT finished it. No distortion of lower symmetry was looked for, except any that an order of spins or orbitals brings, so the crystal may be unstable against one.", "The hull is built from a list of measured and predicted phases of these elements, in the same method. Most of those were relaxed by a learned potential and then loosely by DFT, which in a few left the potential's cell as it was.", "In our tests the cohesive energies of 22 transition metals missed by 0.4 eV per atom on average, and a compound carries its elements' errors in proportion.", "The states at the Fermi level are averaged over about 0.1 eV.", "A label such as Se1 counts that element's sites, in the structure's order.", "The formation energy is relative to bcc Rb, hcp Sc (ferromagnetic in r²SCAN+rVV10, unlike the real metal; the moments lower that metal by about 40 meV per Sc atom) and trigonal Se.", "Our list of phases has no other structure of this formula, so none was compared."], "structure": {"cell": {"a": 13.11, "b": 9.753, "c": 6.078}, "sites": [["Rb", "8g", 0.1455, 0.1595, 0.25], ["Sc", "4c", 0, 0.6031, 0.25], ["Se", "4c", 0, 0.8558, 0.25], ["Se", "8e", 0.352, 0, 0]], "relaxed_in": "r²SCAN+rVV10", "before_relaxation": {"source": "a calculated one from the Alexandria database", "space_group": "Cmcm", "cell": {"a": 13.471, "b": 9.93, "c": 6.134}, "sites": [["Rb", "8g", 0.1459, 0.1572, 0.25], ["Sc", "4c", 0, 0.6028, 0.25], ["Se", "4c", 0, 0.8533, 0.25], ["Se", "8e", 0.355, 0, 0]]}}, "values": {"formation_energy_eV_per_atom": -1.541, "energy_above_hull_meV_per_atom": 76, "cohesive_energy_eV_per_atom": 3.87, "band_gap_eV": 0.0, "states_at_fermi_level_per_eV_per_atom": 0.08, "unenhanced_sommerfeld_coefficient_mJ_per_K2_per_mol_of_atoms": 0.2, "density_g_per_cm3": 3.87, "volume_Å3_per_atom": 32.38, "magnetic_order": "none", "dimensions_of_bonding": 3, "is_polar": false, "nearest_neighbours_Å": {"Sc–Se": 2.46, "Rb–Se": 3.47}, "neighbours": {"Rb": "7 Se at 3.47 to 3.65 Å", "Sc": "5 Se (1 at 2.46 and 4 at 2.66 Å) [distorted ScSe₅ square pyramid]", "Se1": "1 Sc at 2.46 Å and 6 Rb (2 at 3.52 and 4 at 3.59 Å)", "Se2": "2 Sc at 2.66 Å (86° apart), 2 Se at 3.04 Å and 4 Rb (2 at 3.47 and 2 at 3.65 Å)"}, "shortest_distances_of_other_pairs_Å": {"Sc–Sc": 3.64, "Rb–Rb": 3.81}, "lowest_mixture_of_other_formulas": [{"formula": "RbScSe2", "space_group": "R-3m", "share_of_atoms": 0.667, "formation_energy_eV_per_atom": -1.867, "structure_is_by_analogy": true}, {"formula": "Rb2Se2", "space_group": "Pbam", "share_of_atoms": 0.333, "formation_energy_eV_per_atom": -1.117, "structure_is_by_analogy": true}], "energy_above_that_mixture_meV_per_atom": 76}, "notes_on_the_results": {"notes": ["Through its 5 Se, Sc shares edges with 2 Sc. That count leaves out Rb.", "No lower state came from starting with parallel spins."], "on_the_method": {"known_error": "On compounds with a large volume per atom in our tests, it missed measured formation enthalpies by 0.06 eV per atom and volumes by 1.7% on average. Its competing phases and elements may have used any of our builds. Put on one zero, their energies agreed within 0.13 meV per atom in nine of ten, but about one magnetic run in fifty ended in another state."}}, "run_times": {"relaxation_and_ground_state": ["The learned potential PET-MAD, first guess at the structure, which DFT may not use (12 atoms): 10 s on 4 vCPUs (AMD EPYC).", "r²SCAN+rVV10 single point, 2 runs (12 atoms): 16 s (24 k-points, spin-polarised) and 22 s (90 k-points, light settings) on 4 vCPUs (Intel Xeon).", "r²SCAN+rVV10 single point, 3 runs (12 atoms): from 12 s to 17 s (both of those: 90 k-points, spin-polarised, light settings) on 16 vCPUs (Intel Xeon), summing to 44 s.", "r²SCAN+rVV10 relaxation (12 atoms, 90 k-points, 6 steps): 10 s on 16 vCPUs (AMD EPYC).", "r²SCAN+rVV10 single point with band energies (12 atoms, 120 k-points, bands at 121 k-points): 30 s on 16 vCPUs (Intel Xeon).", "Together these used 26 vCPU-minutes."]}}